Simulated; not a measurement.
{"formula": "LaPd2F8", "space_group": "C2/m", "property": "a calculation that gave no result", "of": {"calculation": "a fit to the energies of spin orders", "settings": {"transition": "Néel"}}, "method": {"name": "a fit to the energies of spin orders, for the crystal as relaxed in r²SCAN", "program": "The DFT code for the ground state"}, "notes": ["The remaining notes are on the crystal's structure and ground state.", "r²SCAN can choose the wrong magnetic order, or give one to a crystal that really has none."], "caution": "Some of these results are doubtful; see the notes after them.", "structure": {"cell": {"a": 7.958, "b": 7.82, "c": 5.714, "beta": 113.01}, "sites": [["La", "2a", 0, 0, 0], ["Pd", "4i", 0.4296, 0, 0.7474], ["F", "4i", 0.1893, 0, 0.7595], ["F", "4i", 0.3319, 0, 0.2836], ["F", "8j", 0.0721, 0.2519, 0.2595]], "relaxed_in": "r²SCAN", "starting_structure": "a calculated one from the Alexandria database"}, "ground_state": {"method": "r²SCAN", "program": "dft", "energy_above_hull_meV_per_atom": 49, "magnetic_order": "antiferromagnetic"}, "notes_on_the_results": {"notes": ["Those differ slightly, which adds to the error of any difference between the runs, and can by itself fail a check.", "The calculation in r²SCAN gave no ordering temperature. The couplings were to be fitted to the energies of collinear orders. 16 runs were made, in cells of up to 22 atoms, of which 6 are left out, for moments that changed their sizes or directions. The k-meshes have 30 to 60 points. That leaves too few to fix the couplings, so there are no values. Spins that turn over or change size with their order don't follow a Heisenberg model.", "The remaining notes are on the crystal's structure and ground state.", "The crystal's relaxation moved far from the starting structure.", "Without a U, the gap in r²SCAN of a compound with moments on an open d shell can be several times too narrow."]}, "run_times": {"this_calculation": ["r²SCAN single point, 11 runs (22 atoms, spin-polarised): from 6 s (36 k-points) to 11 s (30 k-points) on 16 vCPUs (AMD EPYC), summing to 94 s.", "r²SCAN single point, 9 runs (spin-polarised): from 12 s (11 atoms, 60 k-points) to 23 s (22 atoms, 30 k-points) on 4 vCPUs (AMD EPYC), summing to 2.8 min.", "r²SCAN single point, 2 runs (11 atoms, 60 k-points, spin-polarised): 49 to 55 s each on 4 vCPUs (AMD EPYC).", "Together these used 43 vCPU-minutes."]}}